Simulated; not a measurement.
{"formula": "CaSO4", "space_group": "Cmcm", "property": "point defect", "of": {"defect": "Gd on Ca's site"}, "method": {"name": "r²SCAN supercell at one k-point, searched from several starting structures in PBEsol, relaxed in VASP, given its energies by single points in our DFT code, corrected for its size, and set against HSE06's band edges, with the 4f electrons of Gd held in the core, as many as Gd³⁺ has, but only in VASP", "program": "VASP 6.6.1 for the supercells' structures, with our DFT code for their energies, our DFT code for the band edges and the permittivity, and pydefect 0.10.1 for the correction", "known_error": "This sort of defect wasn't checked systematically, but donors' levels deeper than 0.1 eV were 0.4 eV from measured ones on average, and anion vacancies' 0.6 eV; any level at which the 4f shell of Gd gains or loses an electron is missing, and so is any charge that needs one; formation energies were 0.5 eV off for Schottky and Frenkel pairs, nearly all in halides, and a like calculation of neutral oxygen vacancies was 0.8 eV off. All those tests but the oxygen vacancies' had VASP's energies for the supercells, and not our DFT code's. The cells weren't relaxed again in our DFT code, which would usually change the energies only slightly."}, "notes": ["Charges from +1 to −3 were calculated, in a supercell of 72 atoms whose images lie 9.9 Å apart. There, at one mean-value k-point, away from Γ, VASP relaxed 19 defect structures with PBEsol, and then, with r²SCAN, the best at each charge that the defect held. A relaxation stops, often at its first step in the second functional, once it is predicted to gain under 4 meV more in the first or 8 meV in the second, and that gain is counted. One that runs out of steps may have up to 50 meV left. The size correction (after Kumagai and Oba) uses a static permittivity of 5.8 to 7.3 by axis.", "The remaining notes are on the crystal's structure and ground state.", "The gap in r²SCAN is typically 20 to 30% too narrow, by our tests."], "values": {"host_band_gap_eV": 8.09, "stable_charges": [1, -1, -3], "transition_levels": [{"charges": "+1/-1", "above_valence_band_eV": 5.29, "below_conduction_band_eV": 2.81}, {"charges": "-1/-3", "above_valence_band_eV": 6.04, "below_conduction_band_eV": 2.05}], "formation_energy_with_fermi_level_at_valence_band_top_eV": {"+1": -3.32, "-1": 7.25, "-3": 19.34}, "formation_energy_with_fermi_level_in_mid_gap_eV": 0.72, "growth_for_these_energies": {"favours_the_defect": "most", "chemical_potentials_from_elements_at_0_K_eV": {"Gd": -6.68, "Ca": -5.83}, "in_equilibrium_with": ["elemental S", "solid Gd₂(SO₄)₃ (structure by analogy)", "solid Gd₂O₂(SO₄) (structure by analogy)"]}}, "structure": {"cell": {"a": 7.005, "b": 6.203, "c": 7.011}, "sites": [["Ca", "4c", 0, 0.1495, 0.25], ["S", "4c", 0, 0.6531, 0.25], ["O", "8f", 0, 0.2036, 0.5813], ["O", "8g", 0.1702, 0.512, 0.25]], "relaxed_in": "r²SCAN", "starting_structure": "a measured one from the Crystallography Open Database"}, "ground_state": {"method": "r²SCAN", "program": "our DFT code", "energy_above_hull_meV_per_atom": 0, "magnetic_order": "none"}, "notes_on_the_results": {"notes": ["Aligned by the mean electrostatic potential, HSE06's valence-band top lies 0.83 eV below r²SCAN's, and its conduction-band bottom 0.36 eV above r²SCAN's, whose gap is 6.90 eV with the supercell's settings. Unless it is said below, a deep level stays put while those edges move, so its depth changes by that edge's shift.", "The formation energies and levels are from single points in our DFT code with r²SCAN, at the same k-point, on the structures that VASP relaxed: the perfect cell's and the defect's at charges of +1, 0, −1, −2 and −3. The elements' energies are our DFT code's too, as the chemical potentials are. The structures, the spins and the orbitals that decide which states count are VASP's. So are r²SCAN's own gap and band edges above. In our DFT code, Gd's seven 4f electrons are in the valence, with their spins parallel to any others.", "The level (+1/−1) takes more than one electron at once (negative U), and there the charge 0 lies 1.09 eV higher. The level (−1/−3) takes more than one electron at once (negative U), and there the charge −2 lies 1.45 eV higher.", "At a charge of +1, it has 8 O at 2.31 to 2.47 Å, where Ca had 8 O at 2.35 to 2.55 Å. At a charge of −1, it has 8 O at 2.07 to 2.74 Å, where Ca had 8 O at 2.35 to 2.55 Å, and lies 0.3 Å off the site, and one O atom has moved 1.0 Å off its site. At a charge of −3, it has 5 O at 2.06 to 2.61 Å, where Ca had 8 O at 2.35 to 2.55 Å (of which 3 O are now 2.60 to 2.85 Å away), and lies 0.3 Å off the site, and one O atom has moved 1.6 Å off its site.", "At a charge of −3 at least one starting structure didn't settle, or rearranged the whole cell, and is left out. In VASP the 4f electrons of Gd are held in the core, so any band edge, level or trapping that they would bring is left out.", "With the Fermi level at the valence-band top, the formation energy is 3.05 eV at a charge of 0 and 14.74 eV at −2. By these runs those charges are never stable.", "O₂ is taken as no richer than at 1000 K and 1 bar, and all else is at 0 K. With the Fermi level less than 3.32 eV above the valence-band top, or less than 1.65 eV below the conduction-band bottom, its energy is below zero, so it would form until it had pushed the Fermi level back.", "The size correction reaches 1.9 eV, so the energy at a charge of −3 is less sure. This Gd has its usual valence at a charge of +1, so at −1 and −3 the last electrons may be trapped on the host's atoms beside it. Only the nearest neighbours are listed, so longer bonds may be left out. HSE06 often makes so wide a gap too narrow, by a few tenths of an eV or, in the widest, by over 2 eV, so levels may lie further from one edge or both than is given, and one just inside the true gap may be missed. The edges' error also passes into the formation energies of charged states, and of those with a shallow or localised carrier."]}, "run_times": {"this_property": ["Our DFT code, r²SCAN single point, 7 runs: from 7 s (12 atoms, 72 k-points) to 2.5 min (72 atoms, 1 k-point, spin-polarised, charged cell) on 4 vCPUs, summing to 13 min.", "Our DFT code, HSE06 single point (12 atoms, 32 k-points): 12 s on 16 vCPUs (AMD EPYC).", "Our DFT code, r²SCAN single point with band energies (12 atoms, 108 k-points, bands at 4 k-points): 8 s on 4 vCPUs (AMD EPYC).", "Our DFT code, r²SCAN DFPT Γ-point phonons, permittivity and Born charges with their ground state (12 atoms, 72 k-points, further k-points of its own for the field's response): 16 s on 16 vCPUs (AMD EPYC).", "pydefect, finite-size charge corrections, 20 runs: 2 to 4 s each on 4 vCPUs, summing to 53 s.", "Its runs, timed or not, include those on the perfect crystal, and any on an element, but not those behind its hull of competing phases."]}}